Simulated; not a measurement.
{"formula": "Tl3Ce3InS8", "space_group": "R-3m", "property": "relaxed structure and formation energy", "method": {"name": "r²SCAN+rVV10", "program": "our DFT code"}, "notes": ["A learned potential took the relaxation's first steps, and DFT finished it. No distortion of lower symmetry was looked for, except any that an order of spins or orbitals brings, so the crystal may be unstable against one.", "The values with spin–orbit coupling rest on a further run, with no atom moved and the spins started along c. All the others leave it out. In our tests on six compounds, our DFT code and VASP differed by 0.01 eV per atom on average in the coupling's effect on the formation energy.", "The hull is built from a list of measured and predicted phases of these elements, in the same method. Most of those were relaxed by a learned potential and then loosely by DFT, which in a few left the potential's cell as it was.", "Without spin–orbit coupling, which lowers free atoms of Tl, Pb, Bi and Po, the cohesive energy is too high.", "The states at the Fermi level are averaged over about 0.1 eV.", "A label such as S1 counts that element's sites, in the structure's order.", "The formation energy is relative to hcp Tl, fcc Ce, fcc In and orthorhombic S₈.", "Our list of phases has no other structure of this formula, so none was compared.", "r²SCAN leaves the 4f electron of trivalent Ce at the Fermi level, which can make an insulator a metal. A partly filled 4f shell has several states in r²SCAN, and a calculation can end in one that is up to 0.1 eV per atom above the lowest.", "r²SCAN+rVV10 can give a metal moments that are too large, or that the real one lacks, and can choose the wrong order.", "The moment on Ce is the spin alone, without the orbital moment, which opposes the spin and is usually larger."], "caution": "Some of these results are doubtful; see the notes after them.", "values": {"formation_energy_eV_per_atom": -1.444, "energy_above_hull_meV_per_atom": 72, "cohesive_energy_eV_per_atom": 4.6, "band_gap_eV": 0.0, "states_at_fermi_level_per_eV_per_atom": 0.98, "unenhanced_sommerfeld_coefficient_mJ_per_K2_per_mol_of_atoms": 2.32, "density_g_per_cm3": 5.48, "volume_Å3_per_atom": 28.39, "magnetic_order": "ferrimagnetic", "kind_of_order_is_decided_in_this_method": false, "net_moment_μB_per_formula_unit": 0.67, "formation_energy_with_spin_orbit_eV_per_atom": -1.412, "band_gap_with_spin_orbit_eV": 0.0, "states_at_fermi_level_with_spin_orbit_per_eV_per_atom": 0.99, "dimensions_of_bonding": 3, "is_polar": false, "nearest_neighbours_Å": {"In–S": 2.69, "Ce–S": 2.8, "Tl–S": 3.21}, "neighbours": {"Tl": "6 S (2 at 3.21 and 4 at 3.22 Å) [TlS₆ octahedron, angles 74 to 106°]", "Ce": "6 S (2 at 2.80 and 4 at 2.81 Å) [CeS₆ octahedron, angles 83 to 97°]", "In": "6 S at 2.69 Å [InS₆ octahedron]", "S1": "3 Ce at 2.80 Å and 3 Tl at 3.21 Å", "S2": "1 In at 2.69 Å, 2 Ce at 2.81 Å and 2 Tl at 3.22 Å"}, "lowest_mixture_of_other_formulas": [{"formula": "Ce3S5", "space_group": "Pnma", "share_of_atoms": 0.356, "formation_energy_eV_per_atom": -2.321, "structure_is_by_analogy": true}, {"formula": "TlInS2", "space_group": "P6_3/mmc", "share_of_atoms": 0.267, "formation_energy_eV_per_atom": -0.714, "structure_is_from": "the Materials Project"}, {"formula": "Tl4CeS4", "space_group": "C2/m", "share_of_atoms": 0.2, "formation_energy_eV_per_atom": -1.008, "structure_is_from": "Alexandria"}, {"formula": "TlCeS2", "space_group": "R-3m", "share_of_atoms": 0.178, "formation_energy_eV_per_atom": -1.677, "structure_is_by_analogy": true}], "energy_above_that_mixture_meV_per_atom": 72}, "structure": {"cell": {"a": 8.117, "c": 22.392}, "sites": [["Tl", "9d", 0.5, 0, 0.5], ["Ce", "9e", 0.5, 0, 0], ["In", "3a", 0, 0, 0], ["S", "6c", 0, 0, 0.265], ["S", "18h", 0.1599, 0.8401, 0.0658]], "relaxed_in": "r²SCAN+rVV10", "before_relaxation": {"source": "a calculated one from the Alexandria database", "space_group": "R-3m", "cell": {"a": 8.185, "c": 22.646}, "sites": [["Tl", "9d", 0.5, 0, 0.5], ["Ce", "9e", 0.5, 0, 0], ["In", "3a", 0, 0, 0], ["S", "6c", 0, 0, 0.2661], ["S", "18h", 0.1612, 0.8388, 0.0648]]}}, "notes_on_the_results": {"notes": ["Through its 6 S, Tl shares edges with 4 Tl, 4 Ce and 2 In, and corners with 6 Ce. Through its 6 S, Ce shares edges with 4 Tl, 4 Ce and 2 In, and corners with 6 Tl. Through its 6 S, In shares edges with 6 Tl and 6 Ce.", "The magnetic order is undecided, since the lowest states are too close to rank with confidence.", "The magnetic order is in doubt, since the runs that ranked the orders may have filled the orbitals differently.", "Any gap is under 0.05 eV. Its Fermi level lies less than 0.1 eV above a gap of about 0.7 eV, with 2 electrons between them for every 15 atoms, and less than 0.1 eV below a gap of about 0.6 eV, with 1 hole between them for every 15 atoms."], "on_the_method": {"known_error": "On compounds with a large volume per atom in our tests, it missed measured formation enthalpies by 0.06 eV per atom and volumes by 1.7% on average. Its competing phases and elements may have used any of our builds. Put on one zero, their energies agreed within 0.13 meV per atom in nine of ten, but about one magnetic run in fifty ended in another state."}}, "run_times": {"relaxation_and_ground_state": ["The learned potential PET-MAD, first guess at the structure, which DFT may not use (15 atoms): 13 s on 4 vCPUs (Intel Xeon).", "Our DFT code, r²SCAN+rVV10 single point (15 atoms, 25 k-points, spin-polarised): 77 s on 4 vCPUs (AMD EPYC).", "Our DFT code, r²SCAN+rVV10 single point, 5 runs (spin-polarised, light settings): from 49 s (15 atoms, 108 k-points) to 4.6 min (30 atoms, 54 k-points) on 16 vCPUs, summing to 8.8 min.", "Our DFT code, r²SCAN+rVV10 relaxation, 4 runs (spin-polarised): from 2.9 min (15 atoms, 108 k-points, 6 steps) to 22 min (30 atoms, 108 k-points, 4 steps) on 16 vCPUs (Intel Xeon), summing to 36 min.", "Our DFT code, r²SCAN+rVV10 single point (15 atoms, 108 k-points, light settings): 19 s on 4 vCPUs (Intel Xeon).", "Our DFT code, r²SCAN+rVV10 single point with band energies, 2 runs (15 atoms, 6×6×6 k-mesh, spin-polarised): 8.7 min (bands at 26 k-points) and 10 min (bands at 150 k-points) on 16 vCPUs (Intel Xeon).", "Our DFT code, r²SCAN+rVV10 single point with density of states (15 atoms, 48 k-points, 384-point k-mesh for the density of states, spin-polarised): 8.0 min on 16 vCPUs (Intel Xeon).", "Our DFT code, r²SCAN+rVV10+SOC single point with density of states (15 atoms, 48 k-points, 384-point k-mesh for the density of states): 2.1 min on 16 vCPUs (Intel Xeon).", "Together these used 20 vCPU-hours."]}}